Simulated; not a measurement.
{"formula": "(NH4)2SrFe(CN)6", "space_group": "P2_1/c", "property": "band gap under pressure", "method": {"name": "r²SCAN+rVV10, from cells of slightly less and more volume with the shape and atoms relaxed, at 0 K", "program": "dft", "known_error": "In our tests of r²SCAN on nine mostly stiff crystals without moments, the gap's dE/d ln V was on average 1.0 eV from the measured one and its dE/dP 7 meV per GPa, though a soft crystal's error per GPa can be many times that."}, "notes": ["The remaining notes are on the crystal's structure and ground state.", "The gap in r²SCAN+rVV10 is typically 20 to 30% too narrow, by our tests."], "caution": "Some of these results are doubtful; see the notes after them.", "structure": {"cell": {"a": 7.386, "b": 7.401, "c": 13.087, "beta": 124.45}, "sites": [["Sr", "2a", 0, 0, 0], ["Fe", "2d", 0.5, 0, 0.5], ["C", "4e", 0.2775, 0.0268, 0.3326], ["C", "4e", 0.305, 0.6179, 0.0265], ["C", "4e", 0.4167, 0.2207, 0.5322], ["N", "4e", 0.1352, 0.0502, 0.2281], ["N", "4e", 0.1843, 0.6867, 0.0458], ["N", "4e", 0.238, 0.0369, 0.7499], ["N", "4e", 0.3627, 0.1423, 0.0523], ["H", "4e", 0.1174, 0.0003, 0.7627], ["H", "4e", 0.2075, 0.5255, 0.171], ["H", "4e", 0.2333, 0.1748, 0.7408], ["H", "4e", 0.389, -0.0058, 0.8254]], "relaxed_in": "r²SCAN+rVV10", "starting_structure": "a measured one from the Crystallography Open Database"}, "values": {"gap_slope_with_pressure_meV_per_GPa": 10.7, "gap_slope_with_log_volume_eV": -0.37, "least_direct_gap_slope_with_log_volume_eV": -0.37, "hydrostatic_bulk_modulus_GPa": 34.9}, "ground_state": {"method": "r²SCAN+rVV10", "program": "dft", "energy_above_hull_meV_per_atom": 107, "band_gap_eV": 4.68, "magnetic_order": "none"}, "notes_on_the_results": {"notes": ["With 2% less and more volume (steps of 0.02 in ln V), and the shape and atoms relaxed, the pressure changes by +0.73 and −0.67 GPa, which is a bulk modulus of 34.9 GPa. Each 1% of volume changes a by 0.40%, b by 0.35% and c by 0.34%, and the angles too.", "The r²SCAN+rVV10 gap changes by +8 meV when squeezed and by −7 meV when stretched, so dE/d ln V is −0.37 eV and dE/dP is 10.7 meV per GPa.", "The least direct gap changes by +7 meV when squeezed and by −8 meV when stretched, so its dE/d ln V is −0.37 eV and its dE/dP is 10.6 meV per GPa.", "A slope of under 1 eV in the volume is within the method's error, so even its sign is unsure."]}, "run_times": {"this_property": ["r²SCAN+rVV10 relaxation in a fixed cell, 9 runs (48 atoms, 72 k-points): from 20 s (1 step) to 49 s (5 steps) on 16 vCPUs (AMD EPYC), summing to 5.3 min.", "r²SCAN+rVV10 single point with band energies, 3 runs (48 atoms, bands at 40 k-points): from 13 s (18 k-points) to 17 s (24 k-points) on 16 vCPUs (AMD EPYC), summing to 46 s.", "Together these used 97 vCPU-minutes."]}}